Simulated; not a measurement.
{"formula": "PbHfS3", "space_group": "Pnma", "property": "lattice thermal conductivity", "of": {"temperature_K": 600}, "method": {"name": "the phonons' Boltzmann equation with three-phonon, four-phonon and isotope scattering, and wave-like tunnelling between branches, on forces from r²SCAN+rVV10", "program": "The DFT code, phono3py 4.13 and FourPhonon 1.3, with our own scripts for the force constants", "known_error": "In our test of r²SCAN near 300 K on 7 crystals with such strongly damped phonons, it was typically a factor of 1.4 from the measured value, and mostly too low."}, "notes": ["The conductivity is a mean over directions, for the perfect lattice as it is at 0 K, whether or not that survives to this temperature.", "The force constants were fitted to the forces in 70 randomly displaced supercells, with Born charges found by perturbation theory with r²SCAN.", "The strongest bonds set the cubic forces' share, which says little of a loosely held atom.", "The carriers' medians are weighted by the heat that each mode carries, and that of the free path needn't be the product of the other two. These medians follow whichever modes still carry the heat, so more scattering can raise them.", "The carriers' speed along a direction is only its part that way, and the figures that name no direction are of the mean.", "Branches are counted from the lowest at each wavevector.", "The phonons' mesh has 315 wavevectors, and a listed mode's share of the heat is that of all its equivalent wavevectors together. The modes nearest Γ also stand for the longer waves that the mesh misses, so their shares, and those of the lowest frequencies, depend on the mesh. The four-phonon rates are sampled at random, so the lifetime and share of a mode that is scattered mostly that way can be far off.", "Tunnelling between branches is in the conductivity, and is left out of the shares of the heat and of the medians.", "Wavevectors q are in the reciprocal axes of the conventional cell.", "The vibrations are calculated without spin–orbit coupling, which can shift them with such heavy atoms.", "The remaining notes are on the crystal's structure and ground state.", "With spin–orbit coupling a gap in r²SCAN+rVV10 is usually too narrow, so it needn't be nearer the real one than the gap without."], "caution": "Some of these results are doubtful; see the notes after them.", "values": {"conductivity_W_per_m_K": 0.8, "conductivity_by_axis_W_per_m_K": {"a": 0.49, "b": 1.5, "c": 0.43}, "isotopically_pure_conductivity_W_per_m_K": 0.8, "conductivity_in_100_nm_grains_W_per_m_K": 0.7, "conductivity_by_axis_within_one_100_nm_grain_W_per_m_K": {"a": 0.41, "b": 1.3, "c": 0.38}, "frequency_below_which_heat_is_carried_in_100_nm_grains_cm-1": {"50%": 46, "90%": 128}, "percent_of_heat_by_the_lowest_three_branches_in_100_nm_grains": 39, "lattice_thermal_diffusivity_mm2_per_s": 0.46, "isochoric_heat_capacity_MJ_per_m3_K": 1.73, "heat_carriers": {"median_free_path_nm": 6.2, "median_speed_km_per_s": 1.5, "median_lifetime_ps": 4.4, "percent_of_heat_capacity_that_carries_half_the_heat": 1.1}, "heat_carriers_along_the_best_direction": {"median_speed_km_per_s": 1.4, "median_lifetime_ps": 2.9, "percent_of_heat_capacity_that_carries_half_the_heat": 1.9}, "heat_carriers_along_the_worst_direction": {"median_speed_km_per_s": 1.0, "median_lifetime_ps": 12, "percent_of_heat_capacity_that_carries_half_the_heat": 0.15}, "frequency_below_which_heat_is_carried_cm-1": {"50%": 31, "90%": 127}, "percent_of_heat_by_frequency_cm-1": {"0 to 20": 30, "20 to 40": 25, "40 to 60": 12, "60 to 80": 10, "80 to 100": 7, "100 to 120": 6, "120 to 140": 5, "140 to 160": 0, "160 to 180": 0, "180 to 200": 1, "over 200": 5}, "percent_of_heat_by_branch": {"1": 19, "2": 18, "3": 10, "4": 2, "5": 5, "6": 1, "7 to 60": 44}, "modes_that_carry_the_most_heat": [{"branch": 3, "at": "q = (0, 1/15, 0)", "equivalent_wavevectors": 2, "frequency_cm-1": 24, "speed_km_per_s": 3.8, "lifetime_ps": 20, "percent_of_heat": 4.4}, {"branch": 1, "at": "q = (0, 1/15, 0)", "equivalent_wavevectors": 2, "frequency_cm-1": 10, "speed_km_per_s": 1.7, "lifetime_ps": 69, "percent_of_heat": 3.0}, {"branch": 2, "at": "q = (1/7, 1/15, 0)", "equivalent_wavevectors": 4, "frequency_cm-1": 14, "speed_km_per_s": 1.7, "lifetime_ps": 38, "percent_of_heat": 3.0}, {"branch": 2, "at": "q = (1/7, 0, 1/3)", "equivalent_wavevectors": 4, "frequency_cm-1": 17, "speed_km_per_s": 1.7, "lifetime_ps": 24, "percent_of_heat": 2.4}, {"branch": 3, "at": "q = (1/7, 0, 0)", "equivalent_wavevectors": 2, "frequency_cm-1": 13, "speed_km_per_s": 2.4, "lifetime_ps": 34, "percent_of_heat": 2.4}, {"branch": 1, "at": "q = (1/7, 1/15, 1/3)", "equivalent_wavevectors": 8, "frequency_cm-1": 18, "speed_km_per_s": 1.6, "lifetime_ps": 17, "percent_of_heat": 2.3}, {"branch": 2, "at": "q = (0, 1/15, 0)", "equivalent_wavevectors": 2, "frequency_cm-1": 13, "speed_km_per_s": 2.2, "lifetime_ps": 31, "percent_of_heat": 2.2}, {"branch": 1, "at": "q = (0, 0, 1/3)", "equivalent_wavevectors": 2, "frequency_cm-1": 13, "speed_km_per_s": 1.5, "lifetime_ps": 42, "percent_of_heat": 2.1}], "heat_capacity_weighted_anharmonic_linewidth_percent_of_frequency": 7.8, "cubic_forces_at_classical_thermal_displacements_percent_of_harmonic": 25, "four_phonon_percent_of_heat_carrying_phonons_scattering": 19, "tunnelling_percent_of_conductivity": 24}, "structure": {"cell": {"a": 9.011, "b": 3.749, "c": 13.906}, "sites": [["Pb", "4c", 0.014, 0.25, 0.1744], ["Hf", "4c", 0.1662, 0.25, 0.5502], ["S", "4c", 0.0119, 0.25, 0.3949], ["S", "4c", 0.1688, 0.25, 0.9902], ["S", "4c", 0.2733, 0.25, 0.7152]], "relaxed_in": "r²SCAN+rVV10", "starting_structure": "a measured one from the Crystallography Open Database"}, "ground_state": {"method": "r²SCAN+rVV10", "program": "dft", "energy_above_hull_meV_per_atom": 0, "magnetic_order": "none"}, "notes_on_the_results": {"notes": ["The conductivity would be 22% higher without four-phonon scattering, and 1% lower in the relaxation-time approximation.", "Our own correction for the longest sound waves, which phono3py's mesh samples poorly, gives 10% of the conductivity.", "The grains' walls are taken to scatter every phonon. The conductivity in grains includes 0.19 W/(m K) of tunnelling, which was calculated again with the walls' scattering added to the modes' widths. The values by axis within one grain include tunnelling.", "Tunnelling isn't calculated again for the mean values without four-phonon scattering and with one isotope of each element, but is held at 0.19 W/(m K).", "By the fitted force constants, the lowest optical mode at Γ is 27 cm⁻¹, moving the atoms mostly along b, with 47% of its kinetic energy on Pb, 37% on Hf and 16% on S; and the lowest mode of the waves that double the cell, at q = (0, 0, 1/2), is 18 cm⁻¹, moving the atoms mostly along b, with 45% of its kinetic energy on Pb, 37% on Hf and 18% on S. Under 40 cm⁻¹ the fit can be off by tens of cm⁻¹, and can hide a weak instability. A mode can be low because its atoms are heavy, so these shares needn't show which atom is held most loosely.", "At 600 K its phonons are strongly damped. Heat then also shifts their frequencies, which is left out, and can change the value by a third or more.", "A separate calculation of its harmonic spectrum, by frozen waves, found no imaginary mode at its own wavevectors.", "The remaining notes are on the crystal's structure and ground state.", "Spin–orbit coupling narrows the gap in r²SCAN+rVV10 little, if at all. In our tests on such compounds of Pb, Bi or Po, that gap was typically 20 to 30% narrower than HSE06's, which may itself be too wide."]}, "run_times": {"this_property": ["Drawing of randomly displaced supercells: 2 s on 4 vCPUs (AMD EPYC).", "r²SCAN+rVV10 single point, 74 runs: from 12 s (60 atoms, 5 k-points) to 98 s (100 atoms, 12 k-points) on 16 vCPUs, summing to 37 min.", "r²SCAN DFPT permittivity and Born charges with their ground state (20 atoms, 36 k-points, further k-points of its own for the field's response): 3.8 min on 4 vCPUs (Intel Xeon 6975P-C).", "phono3py and FourPhonon, phonon Boltzmann transport with three-phonon scattering and randomly sampled four-phonon processes, after a fit of force constants to given forces (20 atoms, 315 three-phonon q-points): 5.4 min on 16 vCPUs (AMD EPYC).", "Together these used 11 vCPU-hours."]}}